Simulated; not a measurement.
{"material": "amorphous SiO₂/largely crystalline HfO₂ with an oxide layer of 75% Na and 25% Ga", "family": "dipole layers between amorphous silica and largely crystalline hafnia", "design": {"dopant": "Ga", "codopant": "Na", "share": 75}, "added_cations_1e14_per_cm2": {"Ga": 1.81, "Na": 5.44}, "method": "Learned potentials made this structure. NEP89 quenched the two films, and PET-MAD relaxed them, and then, with every mass set to 25 u, melted the middle of the stack at 5000 K, held it at 3200 K for 4.5 ps, cooled it to 1400 K in 9 ps and then to 100 K, and relaxed it. r²SCAN at 500 eV (PAW, Γ point, dipole correction) then relaxed it for up to 12 steps, towards 0.12 eV/Å. Atoms tagged 0 stayed where the potentials put them, and those tagged 2 moved as one body. The undoped stacks' and crystalline oxides' values were calculated beforehand in the DFT code, with the same PAW files. A threshold shift is the vacuum step of a blank, which is the same stack with a layer of HfO₂, less this stack's.", "check_against_measurements": "This method missed its check: for six elements, differences between mean shifts were 0.32 V off, where 0.25 was allowed and predicting no change gives 0.44. That supports a large change's direction, and not its size. The other quantities are unchecked. No measured shift was compared for Ga. No measured shift was compared for Na.", "limits": "There is no silicon channel, gate metal or fixed charge, and the layer was put at the interface by hand. The potentials have no explicit long-range electrostatics. PET-MAD's energies favour large dipoles more than r²SCAN's do, so it probably exaggerates differences between layers. The slab's free faces can set its gap. The melt's height is fixed by an assumed volume for each oxide, which the added thickness mostly repeats.", "note": "This is one small glass. Its step scatters from glass to glass by 0.6 to 1.2 V, depending on the layer, so only the mean of many is a prediction. A state's shares are as the DFT code divides it among the atoms, and another division would give other shares.", "zero_of_the_shifts": "The blank only adds HfO₂ to HfO₂, which should shift nothing, yet its vacuum step lies 0.26 ± 0.05 V from that of the stack with no layer, for an unknown cause. So the zero of these shifts is unsure by about that much, and those from the blank were mostly more negative than the measured ones.", "threshold_shift_of_all_cells_V": {"mean": -1.174, "standard_error": 0.081, "cells": 125, "mean_from_the_stack_with_no_layer": -0.91}, "r2SCAN": {"vacuum_step_hafnia_less_silica_eV": 0.179, "slab_gap_eV": 3.896, "highest_filled_state_shares": {"O": 0.95, "Si": 0.01, "Hf": 0.03, "Ga": 0.0, "Na": 0.01}, "lowest_empty_state_shares": {"O": 0.65, "Si": 0.25, "Hf": 0.01, "Ga": 0.03, "Na": 0.05}, "threshold_shift_V": -0.633, "largest_force_left_eV_per_angstrom": 0.107, "dopants": {"Ga": {"effective_coordination_number": 3.93, "oxygen_bond_angstrom": 1.83, "share_of_its_oxygens_on_Si": 0.57, "share_of_its_oxygens_on_Hf": 0.43}, "Na": {"effective_coordination_number": 4.32, "oxygen_bond_angstrom": 2.381, "share_of_its_oxygens_on_Si": 0.75, "share_of_its_oxygens_on_Hf": 0.67}}, "Si_O_Si_bridges": 38, "oxygens_on_one_Si": 20, "O_O_bonds": 0}, "structure_from_the_learned_potentials": {"cell_angstrom": [10.5, 10.5, 28.0], "elements": "O O Si Si Si O O O Si O O Si O O Si O Si O Si Si O O O O O Si O Si O O O O Si O Si Si O O Si O O O O Si O O O O O O Si O O Si O O O O O O Si O Si O Si Si O O O Si Si O O O O O O O Hf O O Hf O Hf O Hf Hf O Hf O Hf Hf O O Hf O O O Hf O O O O O O Hf O O Hf O O Hf O O Hf O Hf O Hf O Hf Hf Hf O Hf O Hf O O O Hf O O O O O O O O O Hf O O Hf O Ga Ga Na O Na Na O Na O O O Na Na", "tags": "11100011100110011011101000011110000000100010011110101111001111101011100022111121112122111221121122212221122111211111211112212211121212112211111211111111111111", "positions_angstrom": [[9.814, 9.398, 15.726], [9.702, 0.807, 10.453], [1.237, 5.658, 11.2], [5.177, 0.056, 6.778], [10.236, 8.836, 7.163], [8.065, 0.122, 8.477], [4.142, 1.762, 12.676], [1.302, 9.871, 10.43], [6.549, 9.89, 15.363], [1.141, 4.42, 7.557], [4.697, 5.555, 5.597], [3.464, 2.177, 14.148], [7.502, 0.626, 15.731], [2.021, 5.082, 5.192], [1.091, 3.98, 5.991], [2.776, 5.47, 11.686], [3.15, 8.083, 17.565], [6.965, 6.523, 6.74], [9.105, 10.078, 9.58], [4.825, 4.194, 9.395], [1.286, 6.195, 9.576], [5.476, 10.496, 8.341], [7.989, 6.806, 9.156], [4.266, 1.364, 6.378], [8.49, 2.088, 6.748], [3.159, 6.142, 5.723], [2.283, 10.496, 5.407], [5.158, 9.903, 9.75], [0.236, 4.466, 11.378], [1.812, 1.652, 10.451], [5.806, 8.429, 9.794], [9.384, 10.019, 6.368], [2.674, 8.983, 5.921], [4.204, 9.258, 6.498], [2.622, 1.268, 6.391], [8.585, 3.684, 6.404], [8.774, 4.814, 7.584], [2.877, 6.382, 7.31], [2.272, 0.396, 9.492], [6.706, 0.15, 6.171], [2.934, 7.616, 5.039], [1.292, 8.655, 6.752], [0.558, 0.796, 12.762], [8.154, 0.487, 6.899], [1.854, 2.555, 5.812], [8.282, 9.07, 10.51], [3.291, 4.634, 9.124], [1.13, 8.793, 13.928], [4.672, 2.638, 10.002], [9.471, 7.399, 6.971], [5.159, 1.862, 11.404], [7.084, 4.106, 5.813], [6.997, 7.165, 11.644], [0.665, 0.681, 11.208], [5.581, 0.342, 10.982], [2.762, 9.45, 16.847], [10.009, 3.853, 5.558], [5.543, 4.683, 7.961], [5.359, 4.607, 13.152], [0.788, 7.046, 11.998], [7.275, 7.832, 10.245], [5.873, 4.821, 10.517], [0.746, 7.24, 13.652], [2.164, 1.002, 7.95], [6.411, 4.285, 12.011], [2.068, 5.464, 8.373], [2.567, 0.889, 14.747], [3.539, 9.889, 9.734], [6.499, 2.647, 11.858], [8.352, 6.4, 7.603], [6.032, 5.204, 6.487], [10.206, 9.215, 8.744], [9.309, 3.351, 21.317], [1.804, 10.212, 20.698], [2.323, 3.405, 17.075], [9.892, 1.769, 14.901], [9.012, 10.479, 18.092], [6.878, 9.133, 18.864], [3.246, 8.612, 21.146], [4.666, 7.452, 17.281], [2.126, 1.638, 19.139], [8.938, 8.651, 17.217], [9.888, 8.695, 22.961], [5.852, 3.786, 19.979], [1.834, 1.617, 22.623], [3.015, 1.575, 20.96], [0.598, 0.167, 14.804], [4.941, 5.796, 20.083], [3.563, 5.497, 13.508], [4.063, 3.394, 21.112], [8.621, 1.432, 21.112], [0.488, 0.156, 18.906], [0.223, 8.628, 18.645], [6.745, 4.768, 21.857], [5.856, 10.487, 20.004], [2.697, 3.579, 13.966], [9.7, 7.045, 21.075], [7.147, 7.758, 22.888], [5.871, 6.632, 21.936], [0.739, 0.821, 16.992], [9.814, 10.187, 20.821], [1.439, 3.567, 20.823], [1.915, 8.663, 22.776], [6.692, 1.92, 20.3], [9.634, 6.676, 17.445], [0.561, 6.938, 22.536], [1.658, 6.827, 20.838], [4.967, 3.865, 18.223], [5.889, 7.403, 18.978], [7.761, 5.095, 15.606], [1.827, 5.042, 22.846], [3.532, 4.845, 17.365], [3.22, 8.281, 19.177], [6.855, 6.864, 14.124], [9.074, 1.567, 16.735], [7.732, 2.93, 17.211], [8.654, 5.255, 21.077], [5.053, 10.139, 15.974], [0.963, 3.327, 18.727], [7.94, 4.666, 12.441], [0.695, 6.688, 18.806], [2.958, 5.188, 21.137], [0.446, 3.4, 22.517], [2.168, 6.804, 17.29], [8.317, 8.555, 21.483], [9.83, 1.435, 22.804], [3.74, 0.827, 16.806], [10.118, 5.015, 19.34], [4.464, 2.227, 15.447], [7.314, 10.348, 21.48], [6.199, 6.487, 15.923], [9.85, 5.226, 22.857], [9.989, 1.885, 19.436], [5.331, 8.403, 20.699], [7.377, 6.949, 20.448], [4.649, 0.76, 18.6], [3.876, 6.778, 22.198], [4.242, 0.036, 21.384], [6.324, 9.582, 13.78], [6.987, 6.269, 17.759], [8.546, 4.714, 17.619], [4.478, 5.449, 15.62], [10.181, 3.57, 17.151], [0.622, 10.285, 22.41], [4.264, 7.459, 13.12], [8.296, 5.774, 13.882], [6.004, 7.98, 12.965], [2.667, 8.166, 11.267], [9.848, 6.595, 14.164], [0.947, 4.298, 15.368], [6.555, 2.902, 15.266], [7.096, 8.495, 16.151], [3.408, 9.085, 14.474], [1.883, 6.28, 14.329], [2.312, 5.068, 19.083], [7.654, 4.435, 19.445], [8.889, 4.737, 10.271], [10.238, 2.956, 12.905]]}, "structure_after_r2SCAN": {"cell_angstrom": [10.5, 10.5, 28.0], "elements": "O O Si Si Si O O O Si O O Si O O Si O Si O Si Si O O O O O Si O Si O O O O Si O Si Si O O Si O O O O Si O O O O O O Si O O Si O O O O O O Si O Si O Si Si O O O Si Si O O O O O O O Hf O O Hf O Hf O Hf Hf O Hf O Hf Hf O O Hf O O O Hf O O O O O O Hf O O Hf O O Hf O O Hf O Hf O Hf O Hf Hf Hf O Hf O Hf O O O Hf O O O O O O O O O Hf O O Hf O Ga Ga Na O Na Na O Na O O O Na Na", "tags": "11100011100110011011101000011110000000100010011110101111001111101011100022111121112122111221121122212221122111211111211112212211121212112211111211111111111111", "positions_angstrom": [[9.572, 9.615, 15.571], [9.686, 0.903, 10.36], [1.082, 5.736, 11.143], [5.177, 0.056, 6.778], [10.236, 8.836, 7.163], [8.065, 0.122, 8.477], [4.071, 1.841, 12.598], [1.277, 9.989, 10.446], [6.325, 10.141, 15.216], [1.141, 4.42, 7.557], [4.697, 5.555, 5.597], [3.336, 2.343, 14.017], [7.277, 0.89, 15.532], [2.021, 5.082, 5.192], [1.091, 3.98, 5.991], [2.636, 5.621, 11.592], [2.931, 8.351, 17.392], [6.965, 6.523, 6.74], [9.124, 10.106, 9.572], [4.813, 4.224, 9.382], [1.201, 6.211, 9.5], [5.476, 10.496, 8.341], [7.975, 6.853, 9.14], [4.266, 1.364, 6.378], [8.49, 2.088, 6.748], [3.159, 6.142, 5.723], [2.283, 10.496, 5.407], [5.154, 9.958, 9.767], [0.092, 4.53, 11.338], [1.809, 1.762, 10.403], [5.81, 8.489, 9.8], [9.384, 10.019, 6.368], [2.674, 8.983, 5.921], [4.204, 9.258, 6.498], [2.622, 1.268, 6.391], [8.585, 3.684, 6.404], [8.774, 4.814, 7.584], [2.877, 6.382, 7.31], [2.276, 0.465, 9.509], [6.706, 0.15, 6.171], [2.934, 7.616, 5.039], [1.292, 8.655, 6.752], [0.415, 0.997, 12.69], [8.154, 0.487, 6.899], [1.854, 2.555, 5.812], [8.306, 9.113, 10.522], [3.281, 4.648, 9.122], [0.992, 8.963, 13.802], [4.695, 2.667, 9.96], [9.471, 7.399, 6.971], [5.145, 1.926, 11.388], [7.084, 4.106, 5.813], [6.97, 7.233, 11.633], [0.631, 0.84, 11.162], [5.61, 0.418, 10.966], [2.526, 9.722, 16.686], [10.009, 3.853, 5.558], [5.543, 4.683, 7.961], [5.233, 4.732, 13.097], [0.601, 7.146, 11.884], [7.281, 7.892, 10.241], [5.84, 4.885, 10.491], [0.584, 7.412, 13.54], [2.164, 1.002, 7.95], [6.32, 4.387, 12.01], [2.068, 5.464, 8.373], [2.4, 1.103, 14.617], [3.536, 9.962, 9.769], [6.458, 2.744, 11.873], [8.352, 6.4, 7.603], [6.032, 5.204, 6.487], [10.206, 9.215, 8.744], [9.068, 3.62, 21.15], [1.563, 10.48, 20.531], [2.098, 3.617, 16.889], [9.705, 1.98, 14.757], [8.79, 10.723, 17.925], [6.647, 9.403, 18.712], [3.005, 8.881, 20.98], [4.453, 7.748, 17.09], [1.886, 1.896, 18.968], [8.699, 8.889, 17.081], [9.647, 8.964, 22.795], [5.615, 4.049, 19.818], [1.593, 1.885, 22.456], [2.774, 1.844, 20.793], [0.412, 0.36, 14.724], [4.704, 6.072, 19.928], [3.415, 5.662, 13.422], [3.822, 3.662, 20.946], [8.38, 1.701, 20.946], [0.254, 0.404, 18.755], [-0.006, 8.878, 18.506], [6.504, 5.036, 21.691], [5.622, 10.753, 19.857], [2.607, 3.744, 13.768], [9.459, 7.314, 20.909], [6.906, 8.027, 22.721], [5.63, 6.9, 21.77], [0.511, 1.035, 16.828], [9.574, 10.455, 20.655], [1.198, 3.836, 20.657], [1.674, 8.932, 22.61], [6.455, 2.19, 20.137], [9.417, 6.928, 17.284], [0.32, 7.207, 22.37], [1.417, 7.096, 20.671], [4.722, 4.182, 18.059], [5.635, 7.673, 18.827], [7.545, 5.324, 15.512], [1.586, 5.311, 22.679], [3.256, 5.092, 17.18], [3.021, 8.541, 19.005], [6.688, 7.077, 14.044], [8.839, 1.809, 16.58], [7.509, 3.162, 17.099], [8.413, 5.524, 20.911], [4.842, 10.389, 15.841], [0.723, 3.58, 18.559], [7.839, 4.772, 12.455], [0.459, 6.941, 18.63], [2.717, 5.457, 20.971], [0.205, 3.669, 22.351], [1.952, 7.076, 17.121], [8.076, 8.823, 21.316], [9.589, 1.704, 22.638], [3.525, 1.085, 16.676], [9.884, 5.269, 19.177], [4.294, 2.455, 15.335], [7.073, 10.617, 21.314], [5.981, 6.746, 15.819], [9.61, 5.494, 22.691], [9.755, 2.148, 19.255], [5.09, 8.672, 20.533], [7.132, 7.228, 20.286], [4.411, 1.051, 18.471], [3.635, 7.047, 22.031], [4.001, 0.304, 21.218], [6.083, 9.778, 13.64], [6.784, 6.56, 17.63], [8.326, 4.958, 17.478], [4.27, 5.702, 15.47], [9.953, 3.808, 16.98], [0.381, 10.554, 22.244], [4.126, 7.621, 12.942], [8.137, 5.996, 13.824], [5.867, 8.145, 12.842], [2.566, 8.189, 11.208], [9.657, 6.863, 14.066], [0.711, 4.138, 15.031], [6.321, 3.221, 15.2], [6.879, 8.761, 16.006], [3.286, 9.353, 14.265], [1.706, 6.412, 14.19], [2.066, 5.322, 18.893], [7.407, 4.708, 19.286], [8.743, 4.884, 10.258], [9.47, 2.935, 12.651]]}, "run_times": ["melt and quench of 2 cells with the learned potential PET-MAD, 64 runs (158 atoms): 2,685 to 6,241 s each on 4 vCPUs (AMD EPYC, Intel Xeon).", "r²SCAN relaxation, 125 runs (158 atoms): 138 to 780 s each on 16 vCPUs (AMD EPYC, Intel Xeon).", "HSE06 single point, 4 runs (158 atoms): 514 to 1,085 s each on 16 vCPUs (AMD EPYC, Intel Xeon)."]}